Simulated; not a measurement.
{"formula": "CuTiF6", "space_group": "P-1", "property": "a calculation that gave no result", "of": {"calculation": "magnetocrystalline anisotropy", "settings": {"functional": "r2SCAN", "self-consistent": false}}, "method": {"name": "magnetocrystalline anisotropy, for the crystal as relaxed in r²SCAN+U (U = 3 eV on Cu and 1.4 eV on Ti)", "program": "dft"}, "notes": ["The remaining notes are on the crystal's structure and ground state.", "In our tests on five chlorides and bromides, the gap in r²SCAN with a U was up to 1.5 eV too narrow. We have tested no fluoride, whose gap may be several eV too narrow.", "r²SCAN+U can choose the wrong magnetic order, or give one to a crystal that really has none."], "structure": {"cell": {"a": 5.006, "b": 5.098, "c": 5.302, "alpha": 62.53, "beta": 89.9, "gamma": 61.62}, "sites": [["Cu", "1a", 0, 0, 0], ["Ti", "1f", 0.5, 0, 0.5], ["F", "2i", 0.1439, 0.1121, 0.2507], ["F", "2i", 0.2498, 0.119, 0.7427], ["F", "2i", 0.3959, 0.4553, 0.2712]], "relaxed_in": "r²SCAN+U (U = 3 eV on Cu and 1.4 eV on Ti)", "starting_structure": "a calculated one from the Materials Project"}, "ground_state": {"method": "r²SCAN+U", "program": "dft", "energy_above_hull_meV_per_atom": 0, "magnetic_order": "antiferromagnetic"}, "notes_on_the_results": {"notes": ["The anisotropy is not settled, since second variation couldn't be solved, and self-consistent runs alone aren't made for an order of so low a symmetry. The finest k-mesh has 60 points, with a smearing of 0.05 eV."]}, "run_times": {"this_calculation": ["r²SCAN single point with force-theorem magnetic anisotropy, stopped by an error (16 atoms, 60 k-points, spin-polarised): 26 s on 16 vCPUs (AMD EPYC).", "r²SCAN single point (16 atoms, 60 k-points, spin-polarised): 13 s on 16 vCPUs (AMD EPYC).", "pymatgen, Ewald sums of magnetic dipoles: 1 s on 4 vCPUs (Intel Xeon).", "Together these used 10 vCPU-minutes."]}}